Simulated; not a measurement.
{"formula": "CaPdGa11", "space_group": "C2/m", "property": "Bader charges", "method": {"name": "r²SCAN, with Bader's analysis of the density", "program": "our DFT code", "known_error": "In our tests on over 100 crystals, our DFT code's and VASP's mean charges of an element differed by 0.01 e in the median, and by about 0.3 e at most, in perchlorates, where our DFT code's match a calculation with all the electrons."}, "notes": ["Sites are numbered by element in the order of the structure's list, and are given only where an element's atoms differ by 0.05 e or more.", "A Bader charge is not an oxidation state: in a salt it's usually smaller, and in an alloy it also counts how the atoms share the space.", "Our own script averages the atoms' charges, and gives any maximum of the density on a bond between two like atoms of a non-metal or metalloid to those atoms.", "Electrons between the atoms, as in an electride, count as an atom's unless the density has a maximum there."], "structure": {"cell": {"a": 5.172, "b": 12.174, "c": 8.117, "beta": 111}, "sites": [["Ca", "2a", 0, 0, 0], ["Pd", "2c", 0, 0, 0.5], ["Ga", "2d", 0, 0.5, 0.5], ["Ga", "4e", 0.25, 0.25, 0], ["Ga", "8j", 0.1064, 0.3897, 0.2332], ["Ga", "8j", 0.1622, 0.1766, 0.3646]], "relaxed_in": "r²SCAN", "starting_structure": "a calculated one from the Alexandria database"}, "values": {"mean_charges_e": {"Ca": 1.41, "Pd": -0.72, "Ga": -0.06}, "charges_of_unlike_sites_e": {"Ga1": 0.05, "Ga2": -0.15, "Ga3": -0.14, "Ga4": 0.03}, "mean_basin_volumes_Å3": {"Ca": 15.3, "Pd": 18.9, "Ga": 18.6}}, "ground_state": {"method": "r²SCAN", "program": "our DFT code", "energy_above_hull_meV_per_atom": 135, "magnetic_order": "none"}, "run_times": {"this_property": ["Our DFT code, r²SCAN single point with Bader charges (13 atoms, 375 k-points): 30 s on 16 vCPUs (Intel Xeon)."]}}